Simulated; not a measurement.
{"formula": "Rb2GeF6", "space_group": "P-3m1", "property": "orbital make-up of the electronic states", "method": {"name": "r²SCAN, with Löwdin's projections of the states", "program": "our DFT code", "known_error": "In our tests on 61 crystals, our DFT code and VASP agreed within 0.05 eV on a centre and 1 point on a share nine times in ten, but another choice of orbitals often changes a share by 10 to 60% of itself, and typically moves a centre by 0.1 eV, or by 0.3 for an early metal's d and 0.7 for a metal's p."}, "notes": ["Our DFT code projects the states on free atoms' orbitals, made orthogonal by Löwdin's method, and our own script averages over energy, so counts and shares are approximate.", "A shell's centre is the mean energy of the middle 80% of its filled states, over all its element's atoms, and its marks are the means around their 10% and 90% points. Its count includes its share of the bonds, so a formally empty shell has one too.", "What a shell has below the lowest energy that is counted, as in the 2s bands of N, O and F, is left out, so its count can be short.", "Energies are from the valence-band top, and states are counted down to −12 eV, or −17 for Rb 4p and Ge 4s. A shell may have gaps between its marks, so its centre is a mean and needn't be a level. Weight in a distant band can pull a mark far out, and the centre too.", "The shares of the highest filled and the lowest empty state are means over any states that are degenerate with them. Those within 0.3 eV can differ, since a flatter band nearby can outweigh that state.", "These states are calculated without spin–orbit coupling, which would split Rb 4p.", "The remaining notes are on the crystal's structure and ground state.", "The gap of a halide in r²SCAN is typically 25 to 35% too narrow, by our tests."], "caution": "Some of these results are doubtful; see the notes after them.", "structure": {"cell": {"a": 5.828, "c": 4.771}, "sites": [["Rb", "2d", "1/3", "2/3", 0.3018], ["Ge", "1a", 0, 0, 0], ["F", "6i", 0.1481, 0.8519, 0.7868]], "relaxed_in": "r²SCAN", "starting_structure": "a measured one from the Crystallography Open Database"}, "values": {"filled_shells": {"Rb 4p": {"electrons_per_atom": 6.0, "centre_eV": -6.34, "lower_mark_eV": -6.6, "upper_mark_eV": -5.8}, "Ge 4s": {"electrons_per_atom": 0.5, "centre_eV": -6.02, "lower_mark_eV": -6.6, "upper_mark_eV": -5.8}, "Ge 4p": {"electrons_per_atom": 0.7, "centre_eV": -3.28, "lower_mark_eV": -3.9, "upper_mark_eV": -2.9}, "F 2p": {"electrons_per_atom": 5.7, "centre_eV": -1.24, "lower_mark_eV": -3.7, "upper_mark_eV": -0.1}}, "shares_within_0.3_eV_of_the_valence_band_top_percent": {"F 2p": 99, "the rest": 1}, "shares_within_0.3_eV_of_the_conduction_band_bottom_percent": {"Ge 4s": 23, "F 2p": 16, "the rest": 61}, "shares_of_the_highest_filled_state_percent": {"F 2p": 100}, "shares_of_the_lowest_empty_state_percent": {"Ge 4s": 21, "F 2p": 14, "the rest": 65}}, "ground_state": {"method": "r²SCAN", "program": "our DFT code", "energy_above_hull_meV_per_atom": 0, "magnetic_order": "none"}, "notes_on_the_results": {"notes": ["The highest energy at which Rb 4p holds most of the states is −6.05 eV, and the next band begins 0.10 eV above that.", "The rest of the states lies in shells that aren't named, such as most elements' outer s, or in no orbital, as between the atoms. At the conduction-band bottom it is so large that the named shells are a poor description. Most metals' empty p shells aren't projected on, so their neighbours' counts and shares take in part of that weight."]}, "run_times": {"this_property": ["Our DFT code, r²SCAN single point with density of states (9 atoms, 150 k-points, 1,452-point k-mesh for the density of states): 10 s on 16 vCPUs (AMD EPYC)."]}}